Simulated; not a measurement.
{"stack_from_the_bottom_up": "Rh2Si-terminated RhSi(101) | 4 atomic planes of Ru(0001) | Rh2Si-terminated RhSi(101)", "subject": "The electrical resistance and the adhesion of a thin crystalline layer between two conductors, as at the floor of a via in a chip's wiring.", "series": ["Conductors on both sides of 4 atomic planes of Ru(0001) (what changes is the conductor, and with it the match of the lattices)", "Liners between two crystals of Rh2Si-terminated RhSi(101) (what changes is the liner, which is one sheet, a film of about 1 nm, or a few such films)"], "method": {"structure": "Plane-wave PAW r²SCAN in our DFT code, at 0 K, with a smooth cutoff centred on 450 eV and no spin–orbit coupling. The slab has 192 atoms and 78 Å², with vacuum beyond it and a dipole correction. Its crystals share one plane lattice, at which each bulk was relaxed along the normal. Each lead's outer planes keep that bulk's spacing, and the upper ones move as one block. The rest was relaxed with 12 k-points in the plane and 0.2 eV of Gaussian smearing, without spin.", "search": "The learned potentials PET-MAD-XS and PET-MAD proposed forms, in 585 relaxations and short anneals. Those varied each crystal's translation and twin, and the number of each lead's atoms at its face (by whole formula units), which come from or go to its bulk. 2 of 2 independent searches ended within 0.01 J/m² of PET-MAD's lowest. r²SCAN relaxed 6 forms, and the lowest that kept both leads' crystals whole is given, whose start PET-MAD had put 0.01 J/m² over its own. The faces, their terminations and orientation, and the repeat were chosen, and not searched. The interfaces were kept sharp, so mixing and reaction weren't tried.", "resistance": "Landauer transmission at zero bias between two semi-infinite perfect crystals, from plane-wave PAW DFT in our DFT code, in r²SCAN, PBEsol and LAK (the meta-GGA of Lebeda, Aschebrock and Kümmel), all on one structure. The junction's potential comes from a slab of 300 atoms, with about 15 Å or more of each crystal, k-points that span 38 Å or more, a Gaussian smearing of 0.1 eV and no search for lower electronic states. Each crystal's potential comes from a bulk run of its own. The plane waves fade out smoothly around 450 eV in r²SCAN, 360 eV in PBEsol and 570 eV in LAK. The conductance per area, G, is averaged over the electrons' energies at 300 K, with the atoms at rest, and is summed over 62 inequivalent k-points in r²SCAN, on a fixed mesh of 12×10. With G₁ and G₂ the perfect crystals' ballistic conductances, the specific resistance is 1/G − (1/G₁ + 1/G₂)/2, a formula that takes the arriving electrons' directions to be randomised. 1 fΩ m² is 10⁻¹⁵ Ω m².", "adhesion": "The work of adhesion parts two materials. A bare lead is left with a perfect, pure face, for which any atoms come from or go to its bulk, and a film stays on its other side. The stack has the same layers from both ends, so only its upper side was parted. Each half keeps the stack's plane lattice, and was shaken and relaxed by r²SCAN, with no search for reconstructions. The energies are single points with 24 k-points and 0.15 eV of smearing, extrapolated to none, each with a search for lower electronic states, which tries other magnetic orders in r²SCAN only. PBEsol and RPBE use r²SCAN's structures, scaled evenly to their own mean volume of the two leads."}, "checks_and_errors": {"resistance": "This method missed its lab check. On sharp joins of 27 pairs of elemental metals, the main method differed from the resistances measured in cold, mostly sputtered multilayers by a factor of 1.8 on average, with 16 too high, and several off by over threefold. A magnet counted by a quarter of the sum of its two spins' resistances. Without the 4 pairs that mix most in those samples the mean factor was 1.6. Where two pairs' measurements differ by over 75%, it ordered them rightly 83% of the time. Through a layer of h-BN it was many orders of magnitude under the one measurement, whose transferred sheet may not have been in clean contact. We found no usable measurement for a conducting liner, a residue or a compound's join. As a second code, SIESTA with TBtrans repeated 88 of our smaller junctions in PBEsol, on the same structures and by the same formula. Of those, 53 had a liner or residue, and 81 were drawn at random. It gave no result on 2 more. It hadn't finished 2 more. Our DFT code's whole resistance differed from SIESTA's by a median 1.9%, and by at most 17%.", "adhesion": "Works of adhesion missed our lab check, on 12 similar pairs, nearly all with Cu. Clean cells at 0 K differed from the measurements, most of which were made hot, by 99% of their size on average (10 too high).", "our_tests_of_these_stacks": "In 12 stacks, longer leads with refined k-points moved the resistance by under 4%, but by 9% through graphene. In eight, denser k-points moved the work by under 1%. Relaxing 4 Å more of each lead moved the work by up to 3%, and the resistance by up to 4% in six joins and by 5, 9 and 21% through three crystalline films. In 11 such stacks drawn at random, a search of twice the effort from another seed found a form over 0.01 J/m² lower once, by 0.08 J/m². The match matters more: Mo(001) | TiN(001) | Mo(001) had about three times the resistance and twice the adhesion with Mo[100] along TiN[110], atom for atom, as with their cube axes aligned, at 8:9 cells. ", "limits": "The film has no vacancies or grain boundaries, and its atoms are at rest, so it lacks a real film's own resistivity, and its resistance needn't rise with its thickness. A real liner is often amorphous, off its formula or oxidised. A small repeat has no widely spaced misfit dislocations, and fixes the crystals' orientation and strain."}, "layers_in_r²SCAN": {"lower RhSi": {"crystal": "MnP type", "axes_of_its_indices_A": [5.5, 3.1, 6.4], "surface_cells": 3, "principal_strains_in_the_plane_percent": [0.4, -1.3], "strain_along_the_normal_percent": 0.4}, "Ru": {"crystal": "hcp", "surface_cells": 12, "principal_strains_in_the_plane_percent": [2.8, -0.7], "height_from_its_lowest_atom_to_its_highest_A": 6.5, "mean_and_largest_distance_of_an_atom_from_its_crystal's_site_A": [0.05, 0.17], "least_angle_between_its_closest_rows_and_those_of_the_crystal_below_deg": 0}, "upper RhSi": {"crystal": "MnP type", "axes_of_its_indices_A": [5.5, 3.1, 6.4], "surface_cells": 3, "principal_strains_in_the_plane_percent": [0.4, -1.3], "strain_along_the_normal_percent": 0.4, "least_angle_between_its_closest_rows_and_those_of_the_crystal_below_deg": 0, "orientation": "the lower lead's, turned by 180° about the normal"}, "atoms_added_to_the_lower_and_the_upper_lead's_perfect_face": [0, 0]}, "resistance": {"by_method": {"r²SCAN": {"specific_resistance_fOhm_m2": 11.2, "conductance_per_fOhm_m2": 0.06061, "perfect_crystal's_ballistic_conductance_per_fOhm_m2": 0.19, "percent_of_channels_reflected": 68.1, "change_in_the_resistance_on_every_other_k_point_percent": 5.9}, "PBEsol": {"specific_resistance_fOhm_m2": 11.3, "conductance_per_fOhm_m2": 0.06044, "perfect_crystal's_ballistic_conductance_per_fOhm_m2": 0.19, "percent_of_channels_reflected": 68.2, "change_in_the_resistance_on_every_other_k_point_percent": 5.7}, "LAK": {"specific_resistance_fOhm_m2": 11.7, "conductance_per_fOhm_m2": 0.0589, "perfect_crystal's_ballistic_conductance_per_fOhm_m2": 0.189, "percent_of_channels_reflected": 68.8, "change_in_the_resistance_on_every_other_k_point_percent": 3.0}}, "range_across_methods_as_percent_of_their_mean": 3.8, "what_it_adds_to_a_via_of_10_by_10_nm_in_r²SCAN_ohm": 112}, "adhesion": {"Ru | upper RhSi": {"work_of_adhesion_J_m2": {"r²SCAN": 3.68, "PBEsol": 4.0, "RPBE": 3.0}, "work_functions_of_the_parted_faces_in_r²SCAN_eV": {"lower half": 4.92, "upper half": 4.44}}}, "other_low_forms": [{"r²SCAN_energy_over_the_given_form_J_m2": 0.004, "r²SCAN_specific_resistance_fOhm_m2": 10.8, "doubts": ["Some of these results are doubtful; see the notes after them."], "notes_on_the_results": {"doubts": ["In r²SCAN: a crystal's potential in the slab strays from its bulk's by over 0.15 eV somewhere, so the slab may be too short.", "In r²SCAN: a crystal has few channels. "]}}], "with_copper_for_comparison": {"Cu(111) | 4 atomic planes of Ru(0001) | Cu(111)": {"specific_resistance_fOhm_m2": {"r²SCAN": 1.09, "PBEsol": 1.11, "LAK": 1.06}, "work_of_adhesion_J_m2": {"r²SCAN": 3.29, "PBEsol": 3.53, "RPBE": 2.54}}}, "bonds_and_charges_in_r²SCAN": {"lower RhSi | Ru": {"about": "The lower RhSi's first layer here also takes in atoms from beneath its outermost ones, and the spacing counts from the mean height of them all.", "their_ranges_of_heights_A": [1.02, 0.26], "pairs_of_the_two_materials": {"Si-Ru": {"shortest_A": 2.3, "within_3.07_A": {"per_nm2": 24.5, "mean_A": 2.58}}, "Rh-Ru": {"shortest_A": 2.63, "within_3.44_A": {"per_nm2": 21.9, "mean_A": 2.88}}}, "atoms_at_the_interface": {"lower RhSi": {"Rh": {"atoms": 6, "mean_bader_charge_e": -0.9}, "Si": {"atoms": 6, "mean_bader_charge_e": 0.82}}, "Ru": {"Ru": {"atoms": 12, "mean_bader_charge_e": -0.15}}}}, "Ru | upper RhSi": {"about": "The upper RhSi's first layer here also takes in atoms from beneath its outermost ones, and the spacing counts from the mean height of them all.", "their_ranges_of_heights_A": [0.19, 1.07], "pairs_of_the_two_materials": {"Ru-Si": {"shortest_A": 2.33, "within_3.07_A": {"per_nm2": 21.9, "mean_A": 2.52}}, "Ru-Rh": {"shortest_A": 2.66, "within_3.44_A": {"per_nm2": 21.9, "mean_A": 2.88}}}, "atoms_at_the_interface": {"Ru": {"Ru": {"atoms": 12, "mean_bader_charge_e": -0.13}}, "upper RhSi": {"Rh": {"atoms": 6, "mean_bader_charge_e": -0.87}, "Si": {"atoms": 6, "mean_bader_charge_e": 0.78}}}}, "the leads' deeper relaxed planes": {"lower RhSi": {"Si": {"atoms": 12, "mean_bader_charge_e": 0.94}, "Rh": {"atoms": 12, "mean_bader_charge_e": -0.79}}, "upper RhSi": {"Si": {"atoms": 12, "mean_bader_charge_e": 0.93}, "Rh": {"atoms": 12, "mean_bader_charge_e": -0.79}}}, "net_bader_charge_e_per_nm2": {"lower RhSi": 2.0, "Ru": -3.6, "upper RhSi": 1.7}}, "notes": ["In r²SCAN, PBEsol and LAK: a crystal's potential in the slab strays from its bulk's by over 0.15 eV somewhere, so the slab may be too short.", "In r²SCAN, PBEsol and LAK: a crystal has few channels. "], "structure": {"about": "The relaxed slab. Its first 36 atoms and its next 36 are perfect crystal, which the lower and the upper lead continue.", "cell_A": [[8.3385, 0.0, 0.0], [0.0, 9.3022, 0.0], [0.0, 0.0, 47.0]], "atoms_A": [["Si", 1.864, 8.667, 11.434], ["Si", 1.864, 5.566, 11.434], ["Si", 1.864, 2.466, 11.434], ["Si", 6.582, 8.667, 10.955], ["Si", 6.582, 5.566, 10.955], ["Si", 6.582, 2.466, 10.955], ["Rh", 0.056, 7.117, 10.721], ["Rh", 0.056, 4.016, 10.721], ["Rh", 0.056, 0.915, 10.721], ["Rh", 4.2, 8.667, 10.701], ["Rh", 4.2, 5.566, 10.701], ["Rh", 4.2, 2.466, 10.701], ["Rh", 6.142, 7.117, 9.021], ["Rh", 6.142, 4.016, 9.021], ["Rh", 6.142, 0.915, 9.021], ["Rh", 1.948, 8.667, 9.002], ["Rh", 1.948, 5.566, 9.002], ["Rh", 1.948, 2.466, 9.002], ["Si", 3.76, 7.117, 8.767], ["Si", 3.76, 4.016, 8.767], ["Si", 3.76, 0.915, 8.767], ["Si", 0.14, 7.117, 8.288], ["Si", 0.14, 4.016, 8.288], ["Si", 0.14, 0.915, 8.288], ["Si", 6.607, 8.667, 7.233], ["Si", 6.607, 5.566, 7.233], ["Si", 6.607, 2.466, 7.233], ["Si", 2.987, 8.667, 6.754], ["Si", 2.987, 5.566, 6.754], ["Si", 2.987, 2.466, 6.754], ["Rh", 4.799, 7.117, 6.519], ["Rh", 4.799, 4.016, 6.519], ["Rh", 4.799, 0.915, 6.519], ["Rh", 0.605, 8.667, 6.5], ["Rh", 0.605, 5.566, 6.5], ["Rh", 0.605, 2.466, 6.5], ["Si", 7.506, 8.557, 33.713], ["Si", 7.506, 2.355, 33.713], ["Si", 7.506, 5.456, 33.713], ["Si", 3.886, 8.557, 34.192], ["Si", 3.886, 2.355, 34.192], ["Si", 3.886, 5.456, 34.192], ["Rh", 5.698, 7.006, 34.426], ["Rh", 5.698, 0.805, 34.426], ["Rh", 5.698, 3.906, 34.426], ["Rh", 1.504, 8.557, 34.446], ["Rh", 1.504, 2.355, 34.446], ["Rh", 1.504, 5.456, 34.446], ["Rh", 3.446, 7.006, 36.126], ["Rh", 3.446, 0.805, 36.126], ["Rh", 3.446, 3.906, 36.126], ["Rh", 7.591, 8.557, 36.145], ["Rh", 7.591, 2.355, 36.145], ["Rh", 7.591, 5.456, 36.145], ["Si", 1.064, 7.006, 36.38], ["Si", 1.064, 0.805, 36.38], ["Si", 1.064, 3.906, 36.38], ["Si", 5.783, 7.006, 36.859], ["Si", 5.783, 0.805, 36.859], ["Si", 5.783, 3.906, 36.859], ["Si", 3.911, 8.557, 37.914], ["Si", 3.911, 2.355, 37.914], ["Si", 3.911, 5.456, 37.914], ["Si", 0.291, 8.557, 38.393], ["Si", 0.291, 2.355, 38.393], ["Si", 0.291, 5.456, 38.393], ["Rh", 2.103, 7.006, 38.628], ["Rh", 2.103, 0.805, 38.628], ["Rh", 2.103, 3.906, 38.628], ["Rh", 6.247, 8.557, 38.647], ["Rh", 6.247, 2.355, 38.647], ["Rh", 6.247, 5.456, 38.647], ["Ru", 5.778, 2.953, 19.449], ["Ru", 0.244, 3.0, 19.407], ["Ru", 2.997, 2.913, 19.365], ["Ru", 4.395, 0.633, 19.557], ["Ru", 7.11, 0.684, 19.465], ["Ru", 1.593, 0.634, 19.383], ["Ru", 2.954, 7.654, 19.458], ["Ru", 5.729, 7.691, 19.477], ["Ru", 0.175, 7.566, 19.43], ["Ru", 1.615, 5.3, 19.325], ["Ru", 4.456, 5.323, 19.299], ["Ru", 7.141, 5.304, 19.441], ["Ru", 4.374, 2.228, 21.532], ["Ru", 7.165, 2.226, 21.528], ["Ru", 1.576, 2.204, 21.506], ["Ru", 2.949, 9.2, 21.53], ["Ru", 5.785, 9.195, 21.6], ["Ru", 0.206, 9.172, 21.522], ["Ru", 1.592, 6.861, 21.521], ["Ru", 4.393, 6.865, 21.526], ["Ru", 7.116, 6.865, 21.527], ["Ru", 0.213, 4.548, 21.482], ["Ru", 3.014, 4.55, 21.479], ["Ru", 5.774, 4.516, 21.56], ["Ru", 5.786, 2.962, 23.665], ["Ru", 0.214, 2.989, 23.618], ["Ru", 2.982, 3.0, 23.601], ["Ru", 4.348, 0.65, 23.645], ["Ru", 7.185, 0.664, 23.639], ["Ru", 1.586, 0.649, 23.646], ["Ru", 2.981, 7.637, 23.57], ["Ru", 5.776, 7.652, 23.677], ["Ru", 0.182, 7.632, 23.637], ["Ru", 1.596, 5.295, 23.562], ["Ru", 4.375, 5.308, 23.621], ["Ru", 7.145, 5.314, 23.644], ["Ru", 4.356, 2.244, 25.674], ["Ru", 7.201, 2.224, 25.778], ["Ru", 1.593, 2.275, 25.737], ["Ru", 2.981, 9.186, 25.732], ["Ru", 5.73, 9.254, 25.786], ["Ru", 0.237, 9.17, 25.796], ["Ru", 1.665, 6.827, 25.603], ["Ru", 4.361, 6.889, 25.709], ["Ru", 7.144, 6.851, 25.773], ["Ru", 0.216, 4.557, 25.675], ["Ru", 2.95, 4.566, 25.7], ["Ru", 5.796, 4.504, 25.741], ["Rh", 2.902, 6.825, 28.001], ["Rh", 3.888, 0.925, 28.068], ["Rh", 3.943, 3.801, 28.043], ["Rh", 6.949, 6.989, 28.625], ["Rh", 7.228, 0.439, 28.111], ["Rh", 7.269, 4.192, 28.091], ["Si", 0.56, 7.452, 27.557], ["Si", 1.385, 0.921, 27.651], ["Si", 1.395, 3.747, 27.643], ["Si", 5.219, 5.734, 27.69], ["Si", 5.019, 8.17, 27.792], ["Si", 5.82, 2.331, 27.748], ["Si", 2.871, 8.585, 29.543], ["Si", 2.883, 2.374, 29.642], ["Si", 2.806, 5.237, 29.628], ["Si", 7.593, 8.627, 30.221], ["Si", 7.443, 2.314, 29.777], ["Si", 7.579, 5.366, 30.18], ["Rh", 1.018, 7.007, 30.178], ["Rh", 1.016, 0.869, 30.107], ["Rh", 0.971, 3.781, 30.138], ["Rh", 5.156, 8.58, 30.3], ["Rh", 5.167, 2.355, 30.3], ["Rh", 5.107, 5.479, 30.278], ["Rh", 7.065, 6.989, 31.927], ["Rh", 7.073, 0.903, 31.925], ["Rh", 7.063, 3.831, 31.93], ["Rh", 2.841, 8.585, 31.939], ["Rh", 2.816, 2.356, 31.982], ["Rh", 2.828, 5.421, 31.965], ["Si", 4.662, 7.009, 32.109], ["Si", 4.674, 0.837, 32.141], ["Si", 4.678, 3.887, 32.132], ["Si", 1.063, 7.011, 32.643], ["Si", 1.045, 0.805, 32.653], ["Si", 1.03, 3.898, 32.662], ["Rh", 5.661, 0.658, 17.157], ["Rh", 6.134, 4.214, 17.056], ["Rh", 6.692, 7.033, 17.115], ["Rh", 1.298, 0.903, 16.55], ["Rh", 1.507, 3.595, 17.003], ["Rh", 1.615, 7.337, 17.074], ["Si", 3.311, 1.224, 17.567], ["Si", 3.757, 4.106, 17.482], ["Si", 4.167, 6.976, 17.525], ["Si", 8.02, 8.925, 17.534], ["Si", 7.599, 2.184, 17.376], ["Si", 0.103, 5.438, 17.38], ["Si", 5.559, 2.414, 15.612], ["Si", 5.556, 5.754, 15.453], ["Si", 5.5, 8.414, 15.504], ["Si", 1.978, 2.51, 14.906], ["Si", 1.788, 5.517, 15.368], ["Si", 1.873, 8.571, 15.012], ["Rh", 3.719, 0.87, 14.985], ["Rh", 3.742, 4.083, 15.046], ["Rh", 3.627, 7.021, 14.984], ["Rh", 7.841, 2.531, 14.888], ["Rh", 7.837, 5.529, 14.862], ["Rh", 7.784, 8.716, 14.868], ["Rh", 1.421, 0.884, 13.227], ["Rh", 1.448, 4.119, 13.239], ["Rh", 1.407, 7.063, 13.212], ["Rh", 5.54, 2.484, 13.215], ["Rh", 5.516, 5.578, 13.145], ["Rh", 5.518, 8.636, 13.171], ["Si", 7.36, 0.923, 13.046], ["Si", 7.372, 4.043, 13.005], ["Si", 7.374, 7.113, 13.021], ["Si", 3.755, 0.917, 12.502], ["Si", 3.749, 4.015, 12.487], ["Si", 3.713, 7.113, 12.477]]}, "run_times": ["r²SCAN relaxation of a bulk crystal, in our DFT code (8 atoms): 17 s on 16 vCPUs (AMD EPYC).", "r²SCAN relaxation of a bulk crystal, in our DFT code (2 atoms): 7 s on 8 vCPUs (AMD EPYC).", "r²SCAN relaxation of the bulk crystals on their common plane lattice, in our DFT code (8 atoms): 70 s on 16 vCPUs (AMD EPYC).", "search for the stack's forms with the learned potentials PET-MAD-XS and PET-MAD, 2 runs (192 atoms): 1,646 to 2,840 s each on 16 vCPUs (AMD EPYC).", "r²SCAN relaxation of the stack, in our DFT code, 6 runs (190 to 196 atoms): 41 to 70 s each on one H100.", "r²SCAN single point of a strained bulk crystal, in our DFT code (8 atoms): 292 s on 16 vCPUs (Intel Xeon).", "r²SCAN single point, in our DFT code, 3 runs (120 to 192 atoms): 98 to 224 s each on one H100.", "r²SCAN relaxation of one of the parted halves, in our DFT code (120 atoms): 387 s on 32 vCPUs (AMD EPYC 9755).", "PBEsol relaxation of a bulk crystal, in our DFT code (8 atoms): 24 s on 16 vCPUs (AMD EPYC).", "PBEsol single point, in our DFT code, 2 runs (120 to 192 atoms): 32 to 48 s each on one H100.", "RPBE relaxation of a bulk crystal, in our DFT code (8 atoms): 48 s on 16 vCPUs (Intel Xeon).", "RPBE single point, in our DFT code, 2 runs (120 to 192 atoms): 40 to 60 s each on one H100.", "r²SCAN relaxation of one of the parted halves, in our DFT code (72 atoms): 105 s on 16 vCPUs (AMD EPYC).", "r²SCAN single point, in our DFT code (72 atoms): 2,582 s on 16 vCPUs (AMD EPYC).", "PBEsol single point, in our DFT code (72 atoms): 715 s on 16 vCPUs (Intel Xeon).", "RPBE single point, in our DFT code (72 atoms): 357 s on 16 vCPUs (AMD EPYC).", "r²SCAN transmission in our DFT code, 3 runs (300 atoms): 143 to 1,617 s each on one H100.", "PBEsol transmission in our DFT code (300 atoms): 160 s on one H100.", "LAK transmission in our DFT code (300 atoms): 196 s on one H100."]}